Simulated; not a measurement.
{"formula": "K3Sm3HfS8", "space_group": "R-3m", "property": "band gap", "method": {"name": "HSE06, without phonons or spin–orbit coupling, but for the values that name the coupling", "program": "our DFT code", "known_error": "In our tests on six semiconductors with 4f electrons in the core, HSE06's gap was narrower than the measured one, mostly an edge of absorption, by 0.35 eV on average and by up to 0.6."}, "notes": ["Real 4f levels can lie within the gap, and absorb light below it.", "The remaining notes are on the crystal's structure and ground state.", "Sm is calculated as trivalent, with its 4f electrons held in the core, so their moment and levels are left out. Its PAW file is pslibrary's, regenerated with an added f projector that was set by agreement with VASP.", "Sm's empty 4f level may really lie below the conduction band, and narrow the gap.", "The ground state's values with spin–orbit coupling are our DFT code's without it, plus the changes that VASP finds in r²SCAN, since our DFT code can't add it with our PAW files that hold 4f electrons in the core."], "values": {"band_gap_eV": 2.79, "gap_type": "direct", "valence_top_at": "Γ", "conduction_bottom_at": "Γ", "least_direct_gap_eV": 2.79, "band_gap_with_spin_orbit_eV": 2.73, "least_direct_gap_with_spin_orbit_eV": 2.73}, "structure": {"cell": {"a": 8.016, "c": 22.155}, "sites": [["K", "9d", 0.5, 0, 0.5], ["Sm", "9e", 0.5, 0, 0], ["Hf", "3a", 0, 0, 0], ["S", "6c", 0, 0, 0.2638], ["S", "18h", 0.1544, 0.8456, 0.0653]], "relaxed_in": "r²SCAN+rVV10", "starting_structure": "a calculated one from the Alexandria database"}, "ground_state": {"method": "r²SCAN+rVV10", "program": "our DFT code", "energy_above_hull_meV_per_atom": 16, "band_gap_eV": 2.21, "band_gap_with_spin_orbit_eV": 2.15, "magnetic_order_without_4f_moments": "none"}, "notes_on_the_results": {"notes": ["The gap with spin–orbit coupling is HSE06's, less the 0.06 eV that the coupling takes from the gap in VASP's r²SCAN on this structure. That is only an estimate. The least direct gap with it is estimated in the same way. The coupling can't be added in our DFT code, since our PAW files with 4f electrons in the core are only scalar-relativistic."]}, "run_times": {"this_property": ["Our DFT code, HSE06 single point with band energies (15 atoms, 25 k-points, bands at 3 k-points): 97 s on 16 vCPUs (Intel Xeon)."]}}